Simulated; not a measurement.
{"formula": "LaSc2MgPd4", "space_group": "R-3m", "property": "relaxed structure and formation energy", "method": {"name": "r²SCAN", "program": "dft", "known_error": "On alloys and other crystals with few anions or none in our tests, it missed measured formation enthalpies by 0.05 eV per atom and volumes by 1.5% on average. Its competing phases and elements may have used any of our builds. Put on one zero, their energies agreed within 0.13 meV per atom in nine of ten, but about one magnetic run in fifty ended in another state."}, "notes": ["A learned potential took the relaxation's first steps, and DFT finished it. No distortion of lower symmetry was looked for, except any that an order of spins or orbitals brings, so the crystal may be unstable against one.", "The hull is built from a list of measured and predicted phases of these elements, in the same method. Most of those were relaxed by a learned potential and then loosely by DFT, which in a few left the potential's cell as it was.", "In our tests the cohesive energies of 22 transition metals missed by 0.4 eV per atom on average, and a compound carries its elements' errors in proportion.", "The states at the Fermi level are averaged over about 0.1 eV.", "A label such as Pd1 counts that element's sites, in the structure's order.", "Our list of phases has no other structure of this formula, so none was compared."], "structure": {"cell": {"a": 4.561, "c": 26.408}, "sites": [["La", "3a", 0, 0, 0], ["Sc", "6c", 0, 0, 0.2363], ["Mg", "3b", 0, 0, 0.5], ["Pd", "6c", 0, 0, 0.1305], ["Pd", "6c", 0, 0, 0.3993]], "relaxed_in": "r²SCAN", "before_relaxation": {"source": "a calculated one from the Alexandria database", "space_group": "R-3m", "cell": {"a": 4.614, "c": 26.02}, "sites": [["La", "3a", 0, 0, 0], ["Sc", "6c", 0, 0, 0.2371], ["Mg", "3b", 0, 0, 0.5], ["Pd", "6c", 0, 0, 0.1293], ["Pd", "6c", 0, 0, 0.397]]}}, "values": {"formation_energy_eV_per_atom": -0.796, "energy_above_hull_meV_per_atom": 58, "cohesive_energy_eV_per_atom": 4.56, "band_gap_eV": 0.0, "states_at_fermi_level_per_eV_per_atom": 0.66, "unenhanced_sommerfeld_coefficient_mJ_per_K2_per_mol_of_atoms": 1.55, "density_g_per_cm3": 7.11, "volume_Å3_per_atom": 19.82, "magnetic_order": "none", "dimensions_of_bonding": 3, "is_polar": false, "nearest_neighbours_Å": {"Mg–Pd": 2.66, "Sc–Pd": 2.76, "La–Pd": 3.16}, "neighbours": {"La": "8 Pd (6 at 3.16 and 2 at 3.45 Å) and 6 Sc at 3.67 Å", "Sc": "7 Pd (3 at 2.76, 3 at 2.78 and 1 at 2.79 Å), 3 Mg at 3.21 Å and 3 La at 3.67 Å", "Mg": "8 Pd (2 at 2.66 and 6 at 2.80 Å) and 6 Sc at 3.21 Å", "Pd1": "4 Sc (3 at 2.78 and 1 at 2.79 Å), 3 Mg at 2.80 Å, 6 Pd (3 at 3.14 and 3 at 3.25 Å) and 1 La at 3.45 Å", "Pd2": "1 Mg at 2.66 Å, 3 Sc at 2.76 Å, 3 Pd at 3.14 Å and 3 La at 3.16 Å"}, "lowest_mixture_of_other_formulas": [{"formula": "Sc2MgPd3", "space_group": "P4/mmm", "share_of_atoms": 0.75, "formation_energy_eV_per_atom": -0.857, "structure_is_from": "Alexandria"}, {"formula": "LaPd", "space_group": "Cmcm", "share_of_atoms": 0.25, "formation_energy_eV_per_atom": -0.844, "structure_is_from": "the Materials Project"}], "energy_above_that_mixture_meV_per_atom": 58}, "notes_on_the_results": {"notes": ["The formation energy is relative to double hcp La, hcp Sc (ferromagnetic in r²SCAN, unlike the real metal; the moments lower that metal by about 40 meV per Sc atom), hcp Mg and fcc Pd (ferromagnetic in r²SCAN, unlike the real metal; the moments lower that metal by about 10 meV per Pd atom).", "No lower state came from starting with parallel or opposed spins."]}, "run_times": {"relaxation_and_ground_state": ["The learned potential PET-MAD, first guess at the structure, which DFT may not use (8 atoms): 14 s on 4 vCPUs (AMD EPYC).", "r²SCAN single point, 15 runs (8 atoms): from 6 s (256 k-points, light settings) to 26 s (256 k-points, spin-polarised, light settings) on 4 vCPUs, summing to 3.7 min.", "r²SCAN single point, 4 runs (16 atoms, 128 k-points, spin-polarised, light settings): 11 to 12 s each on 16 vCPUs (AMD EPYC), summing to 46 s.", "r²SCAN relaxation (8 atoms, 256 k-points, 6 steps): 40 s on 4 vCPUs (Intel Xeon).", "r²SCAN single point with band energies (8 atoms, 338 k-points, bands at 156 k-points): 21 s on 16 vCPUs (Intel Xeon).", "Together these used 36 vCPU-minutes."]}}